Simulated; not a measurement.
{"formula": "FeNi3", "space_group": "Pm-3m", "property": "the elastic constants, and the bulk, shear and Young's moduli", "method": {"name": "small strains, starting from the crystal as relaxed in r²SCAN+rVV10", "program": "our DFT code", "run_in": "r²SCAN+rVV10", "as_run": ["Our DFT code strained the relaxed crystal, in r²SCAN+rVV10."], "in_general": "The cell is strained slightly along each independent direction, its atoms are relaxed, and the elastic constants are read from the stresses, in the ground state's own method and magnetic order. The moduli are Hill's means for a dense polycrystal at 0 K. They say how a perfect crystal gives at first, and nothing of when it yields or breaks. Our DFT code, VASP or ABINIT gives the forces and stresses, and our own scripts fit the constants to them. Outside our DFT code they also relax the atoms, and they correct VASP's stress for its cutoff."}, "notes": ["Our DFT code strained the relaxed crystal, in r²SCAN+rVV10."], "structure": {"cell": {"a": 3.502}, "sites": [["Fe", "1a", 0, 0, 0], ["Ni", "3c", 0, 0.5, 0.5]], "relaxed_in": "r²SCAN+rVV10", "starting_structure": "a measured one from the Crystallography Open Database"}, "values": {"bulk_modulus_in_GPa": 218, "shear_modulus_in_GPa": 109, "Young's_modulus_in_GPa": 280}, "notes_on_the_results": {"notes": ["Elastic constants in GPa (atoms relaxed under strains of about 2%): C₁₁ = 306, C₁₂ = 174, C₄₄ = 152.", "A polycrystal, by Hill's mean: bulk modulus 218 GPa, shear modulus 109 GPa, Young's modulus 280 GPa, Poisson's ratio 0.29."]}, "run_times": {"this_calculation": ["Our DFT code, r²SCAN+rVV10 relaxation in a fixed cell for the elastic constants, 3 runs (4 atoms, 21×21×21 k-mesh, spin-polarised, 1 step): 24 s to 2.5 min each on 16 vCPUs, summing to 4.3 min."]}}